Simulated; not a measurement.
{"formula": "Ca8AuBi5", "space_group": "I-4", "property": "refractive index and optical absorption", "method": {"name": "r²SCAN with spin–orbit coupling, by independent particles, with the shift that would give HSE06's gap without the coupling, and without excitons, local fields or phonons", "program": "dft", "known_error": "In our tests it missed 15 measured gaps of compounds of Tl, Pb or Bi by 0.4 eV on average, mostly too low, and eight refractive indices were 4% too high."}, "notes": ["Each transition is smeared by 0.1 eV, which limits how well an onset is placed.", "The remaining notes are on the crystal's structure and ground state.", "The ground state's two gaps alone don't show whether spin–orbit coupling has inverted the bands.", "Without spin–orbit coupling, the gap in r²SCAN+rVV10 of a compound of Pb, Bi or Po can be far wider than the real one, as it is in PbTe and Bi₂Te₃.", "With spin–orbit coupling a gap in r²SCAN+rVV10 is usually too narrow, unless the bands are inverted, so it needn't be nearer the real one than the gap without."], "structure": {"cell": {"a": 9.529, "c": 9.548}, "sites": [["Ca", "8g", 0.0712, 0.3265, 0.9535], ["Ca", "8g", 0.0772, 0.1805, 0.3128], ["Au", "2a", 0, 0, 0], ["Bi", "2c", 0, 0.5, 0.25], ["Bi", "8g", 0.1309, 0.2507, 0.633]], "relaxed_in": "r²SCAN+rVV10", "starting_structure": "a calculated one from the Alexandria database"}, "values": {"refractive_index_at_long_wavelengths": 3.88, "electronic_permittivity": 15.0, "refractive_index_at_589_nm": 3.73, "refractive_index_at_589_nm_by_polarisation": {"across c": 3.8, "along c": 3.58}, "birefringence_at_long_wavelengths": 0.202, "birefringence_at_589_nm": 0.229, "abbe_number": null, "onset_of_direct_absorption_at_1_per_μm_eV": 0.71, "onset_above_band_gap_eV": 0.32, "onset_of_direct_absorption_at_10_per_μm_eV": 1.05, "direct_absorption_at_589_nm_per_μm": 34, "efficiency_of_an_ideal_solar_cell_0.5_μm_thick_by_direct_absorption_percent": 7.9}, "ground_state": {"method": "r²SCAN+rVV10", "program": "dft", "energy_above_hull_meV_per_atom": 32, "magnetic_order": "none"}, "notes_on_the_results": {"notes": ["Every transition is moved up by 0.18 eV, which without the coupling would make the least direct gap 1.16 eV, as in HSE06. The coupling narrows r²SCAN's least direct gap by 0.50 eV, to 0.48 eV, which the shift makes 0.66 eV. It narrows r²SCAN's band gap by 0.47 eV, and the same change turns the 0.85 eV in HSE06 into 0.39 eV.", "The polarisations' onsets lie close together: their spread, from where one reaches 1 per μm to where all do, is 0.05 eV.", "Up to 8 eV, the mean ε₂, smoothed by 0.1 eV, has a peak of 14 at 2.4 eV.", "Light of 589 nm lies above the direct gap, so the index there is the real part of a complex one, which we haven't tested and which can change fast with the wavelength. The mean index doesn't rise from 656 nm to 486, where it is 3.55 and 3.16, so it has no Abbe number.", "Sunlight (AM1.5G) offers 67.1 mA/cm² above the band gap of 0.39 eV, of which a film 500 nm thick on a mirror, with no reflection at its front, absorbs 59.8 by direct transitions. With only the radiative loss of a perfect absorber with that gap, a film's efficiency would be 7.9%.", "Without the coupling, by the same functional and shift, absorption would reach 1 per μm at 1.16 eV, which is 0.31 eV above its band gap of 0.85 eV; at 589 nm the absorption would be 27 per μm and the index 4.00; a film's efficiency would be 21.7%."]}, "run_times": {"this_property": ["r²SCAN single point, 2 runs (14 atoms): 10 s (3×3×3 k-mesh) and 26 s (96 k-points) on 4 vCPUs (AMD EPYC).", "r²SCAN single point with band energies, 3 runs (14 atoms, 4×4×4 k-mesh): from 10 s (bands at 43 k-points) to 31 s (bands at 30 k-points) on 16 vCPUs, summing to 65 s.", "HSE06 single point with band energies (14 atoms, 32 k-points, bands at 3 k-points): 31 s on 16 vCPUs (AMD EPYC).", "r²SCAN+SOC single point with band energies (14 atoms, 32 k-points, with a search for the band edges over many further k-points): 41 s on 16 vCPUs (Intel Xeon).", "r²SCAN+SOC ground state and band symmetries (14 atoms, 4×4×4 k-mesh): 1.7 min on 16 vCPUs (AMD EPYC).", "r²SCAN+SOC single point with independent-particle optics (14 atoms, 108 k-points, 864-point k-mesh for the optics, 406 bands): 24 min on 16 vCPUs (Intel Xeon).", "r²SCAN single point with independent-particle optics (14 atoms, 108 k-points, 864-point k-mesh for the optics, 203 bands): 69 s on 16 vCPUs (AMD EPYC).", "r²SCAN single point with independent-particle optics (14 atoms, 72 k-points, 36-point k-mesh for the optics, 203 bands, k·p interpolation between the k-points): 1.8 min on 4 vCPUs (Intel Xeon).", "Together these used 7.9 vCPU-hours."]}}